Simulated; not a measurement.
{"step": "Si3H8* + Cl* → SiH3SiH2SiH2* + HCl*", "covered_by": "Cl*, 10 in the cell, or 6.3 a nm²", "face": "PtSi(011)", "about": "Part of a network of reactions for the thermal atomic layer deposition of PtSi on itself. The slab was cut from the crystal at rev-vdW-DF2's lattice (a = 5.657, b = 3.626, c = 5.967 Å), and is 8.2 Å thick, with its lowest 50% of atoms held and Si outermost. In rev-vdW-DF2 it had the lowest surface energy of 37 endings of 9 low-index faces that aren't polar, each in its smallest cell, at chemical potentials midway between those of the film's equilibria with its two neighbouring solids. In rev-vdW-DF2's tests of this slab with Cl, CO and an adatom, a finer k-mesh than the energies' moved an energy of adsorption by up to 0.02 eV (1.4%), and more held layers by 0.11 eV (9.7%), where the percentages are of those energies' mean size.", "method": "Plane-wave PAW DFT in our DFT code. rev-vdW-DF2 made the structures and vibrations, from starts that learned potentials proposed, and r²SCAN+rVV10, optB88-vdW and RPBE are single points on those structures. optB88-vdW is close kin to rev-vdW-DF2, so their agreement shows little. RPBE has no dispersion, so it binds large fragments too weakly, to the slab and to each other. A star marks what is adsorbed. Energies are electronic, with no zero-point energy unless they say so. PET-MAD ran with D3 dispersion. The slab is Pt48Si48, with its lowest 48 atoms held, in a cell of 1.58 nm² by 27.5 Å, with a dipole correction. Its k-mesh is 2×2 shifted for structures and 2×2 shifted for energies, which are extrapolated from a Gaussian smearing of 0.2 eV. Each energy had a search for lower electronic states. rev-vdW-DF2's also tested for a magnet, and the other methods have spin only where it found one. In a bond or a structure the slab's atoms are marked (s) and the layer's (l), and z is from the slab's highest atom under the layer alone. Atoms count as bonded within 1.22 times the sum of their covalent radii plus 0.1 Å, and hollows of different stacking aren't told apart. Wavenumbers are with the slab held still, so by the reduced mass the stretch of a bond to one of its atoms is too low, by up to about half where that atom is much the lighter. The layer is held still too, so the stretch of a heavy atom's bond to one of its light atoms can be several times too low. The layer's copies are spectators, and whatever the equation names is added to them. Every structure has that same count, which stay whole on the slab but are arranged anew, and its energy is taken against the layer alone, as its own search arranged it, which needn't be the lowest way. What is added can squeeze the spectators into the rest of a small cell, which can cost more than on a wide face at this coverage. Only a metal atom that is added, bare or in a complex, may bond to spectators, and not if one of its ligands is their like. Any other bond to one counts as another species, and so as another step. Whether such a layer would form, or last at a process's temperature, isn't tested here. Each reactant and product is at its lowest found, in a cell of its own with the whole layer. But Si3H8* was sought by landing the free molecule, so a lower form may lie behind a barrier. A path may pass through such a form, and the values still count from the given one.", "the_layer_alone_in_rev-vdW-DF2": {"copies_by_their_bonds": {"Cl to 1 Si": 8, "Cl to 1 Pt and 1 Si": 2}}, "search": "The learned potential PET-MAD began 18 scans and 40 guesses with the bonds half made, tried tops in 112 further arrangements of the spectators, and refined the lowest. DFT tried 3 of its lowest paths, and a lower one may exist. Moves between sites, of the spectators too, are taken to be faster than the step.", "known_errors": ["Against 15 barriers of small molecules on Ru, Rh, Ir and NiAl, derived from measurements (three are those of functionals that match molecular beams, one of them RPBE), the mean absolute error was 0.41 eV (46% of the mean size) in rev-vdW-DF2, 0.50 (55%) in r²SCAN+rVV10, 0.35 (39%) in optB88-vdW and 0.16 (18%) in RPBE. On average rev-vdW-DF2 put the 7 from the gas 0.56 eV (77%) too low, the 5 splittings on the surface 0.29 eV (31%) too low and the 3 recombinations 0.28 eV (22%) too high. In rev-vdW-DF2, 29 differences between them of over 0.2 eV (0.87 on average) were 58% off, and 86% had the right sign. So rev-vdW-DF2 missed our pass mark (0.2 eV and 25%, with differences under 50% off and 85% right in sign). RPBE met it. Trends between faces are barely tested. No measured case had a halogen, a precursor or a large ligand, or was on Mo or a silicide.", "That check is of clean faces. Among spectators only two values were checked, water's binding among O on Ru and CO's barrier to burning among O on Rh (with 0.44 of a layer, against the measured 0.5), and the mean absolute error was 0.18 eV (20% of the mean size) in rev-vdW-DF2, 0.33 (37%) in r²SCAN+rVV10, 0.18 (21%) in optB88-vdW and 0.27 (30%) in RPBE. These are too few for a pass.", "A lower arrangement may exist. A fragment that is no step's reactant has seldom had such a start.", "Of 161 random states and tops on covered faces, a search twice as long from another seed found one lower by over 0.1 eV for 29 (18%), by 1.12 eV at most, and only a higher one for 25. It found one for 1 of the 2 that had none.", "In 14 random cases with no spin in the narrower cells, VASP's r²SCAN+rVV10 gave the saddles' heights over their two ends within 0.008 eV of this program's on average (1.0% of their mean size), and 0.04 eV at worst."], "outcome": "The top is a saddle that was converged on DFT's forces, with a negative curvature along its mode. DFT relaxations from its two sides gave the structures before and after it. Those could stop at 0.05 eV/Å, so either may be a shelf and no true minimum.", "top_above_the_reactants_eV": {"covered": {"rev-vdW-DF2": 1.53, "r²SCAN+rVV10": 1.61, "optB88-vdW": 1.8, "RPBE": 2.64, "range": "1.11 eV, 59% of their mean size (0.27 eV without RPBE)"}, "clean": {"rev-vdW-DF2": 1.31, "r²SCAN+rVV10": 1.31, "optB88-vdW": 1.44, "RPBE": 1.52}}, "top_above_the_products_eV": {"covered": {"rev-vdW-DF2": 1.32, "r²SCAN+rVV10": 1.46, "optB88-vdW": 1.28, "RPBE": 2.12, "range": "0.84 eV, 54% of their mean size (0.18 eV without RPBE)"}, "clean": {"rev-vdW-DF2": 0.74, "r²SCAN+rVV10": 0.71, "optB88-vdW": 0.83, "RPBE": 0.94}}, "reaction_energy_eV": {"covered": {"rev-vdW-DF2": 0.21, "r²SCAN+rVV10": 0.15, "optB88-vdW": 0.52, "RPBE": 0.52, "range": "0.37 eV, 106% of their mean size (0.37 eV without RPBE)", "signs": "agree"}, "clean": {"rev-vdW-DF2": 0.57, "r²SCAN+rVV10": 0.61, "optB88-vdW": 0.62, "RPBE": 0.58}}, "rise_of_the_top_from_the_clean_face_eV": {"rev-vdW-DF2": 1.71, "r²SCAN+rVV10": 2.02, "optB88-vdW": 1.71, "RPBE": 2.88, "range": "1.17 eV, 56% of their mean size (0.31 eV without RPBE)", "signs": "agree"}, "rates": {"about": "By transition-state theory, at kT/h over the highest in free energy of the top and the two sides, with no tunnelling, diffusion or count of equivalent paths. Where two fragments meet, a constant is per site, and is to be multiplied by both coverages. The adsorbate's atoms vibrate harmonically on a rigid slab, with imaginary modes and those under 50 cm⁻¹ raised to that, which understates the entropy of what is loosely bound. They leave out the layer's own vibrations and the entropy of its arrangements.", "°C": [200, 300, 400], "forward": {"rev-vdW-DF2_zero_point_change_to_the_top_eV": -0.08, "rev-vdW-DF2_prefactor_over_the_top_at_300_°C_per_s": "1.5e+11", "log10_rate_constant_per_s": {"rev-vdW-DF2": [-4.3, -1.6, 0.3], "r²SCAN+rVV10": [-5.2, -2.3, -0.3], "optB88-vdW": [-7.2, -4.0, -1.7], "RPBE": [-16.2, -11.4, -8.0], "range": [11.9, 9.8, 8.3], "range_without_RPBE": [2.9, 2.4, 2.0]}}, "backward": {"rev-vdW-DF2_zero_point_change_to_the_top_eV": -0.06, "rev-vdW-DF2_prefactor_over_the_top_at_300_°C_per_s": "1.9e+11", "log10_rate_constant_per_s": {"rev-vdW-DF2": [-2.1, 0.2, 1.8], "r²SCAN+rVV10": [-3.6, -1.0, 0.8], "optB88-vdW": [-1.7, 0.6, 2.1], "RPBE": [-10.7, -6.9, -4.2], "range": [9.0, 7.5, 6.3], "range_without_RPBE": [1.9, 1.6, 1.3]}}}, "in_rev-vdW-DF2": {"apart": {"Si3H8*": "it lies clear of the slab", "Cl*": "Cl to 1 Si", "HCl*": "it lies clear of the slab", "SiH3SiH2SiH2*": "Si to 2 Pt; H to 1 Pt"}, "along_the_path": {"before": {"eV_against_the_top_on_the_structures_mesh": -0.94, "parting_Si1–H2_Å": 1.49, "forming_H2–Cl12_Å": 2.88, "bonded": "Cl to 2 Pt"}, "top": {"eV_against_the_top_on_the_structures_mesh": 0.0, "parting_Si1–H2_Å": 2.2, "forming_H2–Cl12_Å": 1.71, "bonded": "Si to 1 Pt; H to 1 Pt; Cl to 1 Pt"}, "after": {"eV_against_the_top_on_the_structures_mesh": -1.37, "parting_Si1–H2_Å": 3.37, "forming_H2–Cl12_Å": 1.29, "bonded": "Si to 1 Pt"}}, "at_the_top": {"bonds_to_the_slab_Å": {"Si1–Pt(s)": [2.52], "H2–Pt(s)": [1.85], "Cl12–Pt(s)": [2.8]}, "own_bonds_Å": {"Si1–H3": 1.49, "Si1–H4": 1.49, "Si1–Si5": 2.35, "Si5–H6": 1.49, "Si5–H7": 1.49, "Si5–Si8": 2.35, "Si8–H9": 1.49, "Si8–H10": 1.49, "Si8–H11": 1.49}, "bader_charge_e": 0.14, "bader_charges_e": {"Si1": 1.54, "Si5": 1.33, "Si8": 1.97, "Cl12": -0.41}, "work_function_eV": {"the_layer_alone": 5.53, "with_it": 5.47}, "wavenumbers_cm-1": "637i 36 38 83 89 112 130 135 172 175 203 246 383 395 417 446 481 571 629 639 676 696 742 838 840 878 898 912 914 2145 2148 2156 2159 2166 2176 2194", "to_the_nearest_spectators_Å": ["H7–Cl(l) 2.81", "Cl12–Cl(l) 3.24", "H6–Cl(l) 3.24"], "structure_Å": "Si1 0.00 0.00 1.46; H2 -0.90 -1.67 0.34; H3 -1.45 0.29 1.64; H4 0.39 -1.07 2.43; Si5 0.90 2.04 2.18; H6 2.15 2.51 1.52; H7 -0.18 3.05 1.97; Si8 1.25 1.77 4.49; H9 -0.05 1.39 5.14; H10 2.26 0.71 4.75; H11 1.72 3.06 5.08; Cl12 -2.20 -2.47 1.12; Pt(s) 0.35 -0.98 -0.83; Pt(s) -3.74 -2.42 -1.22; Cl(l) -2.93 3.47 1.55; Cl(l) -2.65 -5.67 1.34; Cl(l) 5.39 2.54 1.52"}}, "run_times": ["a search for a fragment's layers with the learned potential PET-MAD (120 atoms): 2,849 s on 16 vCPUs (AMD EPYC).", "anneals by molecular dynamics, and relaxations with a learned potential, and not DFT (106 atoms): 111 s on one shared H100.", "relaxations with a learned potential, and not DFT (106 atoms): 1 s on one shared H100.", "rev-vdW-DF2 relaxation of a slab in our DFT code, 5 runs (106 atoms): 118 to 295 s each on 16 vCPUs (AMD EPYC, Intel Xeon).", "rev-vdW-DF2 single point on a slab in our DFT code, with a search for lower electronic states, 4 runs (106 to 118 atoms): 56 to 606 s each on 16 vCPUs (AMD EPYC, Intel Xeon).", "a search for a fragment's poses with the learned potential PET-MAD (107 atoms): 632 s on 16 vCPUs (AMD EPYC).", "a search for a step's saddles with the learned potential PET-MAD, 2 runs (108 to 118 atoms): 2,167 to 2,886 s each on 16 vCPUs (AMD EPYC, Intel Xeon).", "a search for a fragment's poses among spectators with the learned potential PET-MAD (117 atoms): 668 s on 16 vCPUs (AMD EPYC).", "rev-vdW-DF2 search for a saddle and its ends in our DFT code, with the learned potential PET-MAD choosing the steps (118 atoms): 1,744 s on 16 vCPUs (AMD EPYC).", "r²SCAN+rVV10 single point on a slab in our DFT code, with a search for lower electronic states, 2 runs (106 to 118 atoms): 271 to 275 s each on 16 vCPUs (AMD EPYC, Intel Xeon).", "optB88-vdW single point on a slab in our DFT code, with a search for lower electronic states, 2 runs (106 to 118 atoms): 74 to 165 s each on 16 vCPUs (AMD EPYC, Intel Xeon).", "RPBE single point on a slab in our DFT code, with a search for lower electronic states, 2 runs (106 to 118 atoms): 40 to 65 s each on 16 vCPUs (AMD EPYC, Intel Xeon).", "rev-vdW-DF2 force constants of an adsorbate by finite differences in our DFT code, 2 runs (118 atoms): 853 to 2,216 s each on 16 vCPUs (AMD EPYC, Intel Xeon)."]}